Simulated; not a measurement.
{"formula": "Hf2CrPt9", "space_group": "P4/mmm", "property": "relaxed structure and formation energy", "method": {"name": "r²SCAN", "program": "our DFT code", "known_error": "On magnetic metals in our tests, it missed measured formation enthalpies by 0.08 eV per atom and volumes by 2% on average. Its competing phases and elements may have used any of our builds. Put on one zero, their energies agreed within 0.13 meV per atom in nine of ten, but about one magnetic run in fifty ended in another state."}, "notes": ["A learned potential took the relaxation's first steps, and DFT finished it. No distortion of lower symmetry was looked for, except any that an order of spins or orbitals brings, so the crystal may be unstable against one.", "The values with spin–orbit coupling rest on a further run, with no atom moved and the spins started along c. All the others leave it out. In our tests on six compounds, our DFT code and VASP differed by 0.01 eV per atom on average in the coupling's effect on the formation energy.", "The hull is built from a list of measured and predicted phases of these elements, in the same method. Most of those were relaxed by a learned potential and then loosely by DFT, which in a few left the potential's cell as it was.", "In our tests the cohesive energies of 22 transition metals missed by 0.4 eV per atom on average, and a compound carries its elements' errors in proportion.", "The states at the Fermi level are averaged over about 0.1 eV.", "A label such as Pt1 counts that element's sites, in the structure's order.", "The formation energy is relative to hcp Hf, antiferromagnetic bcc Cr and fcc Pt.", "Our list of phases has no other structure of this formula, so none was compared.", "r²SCAN puts the magnetic metals Cr, Fe and Co too low in energy beside many of their compounds, so one that has been made can seem unstable, most of all where that element is among its competing phases. In our tests, the formation energies of CoSb, Co₂P, Zr₂Co, HfCo₂, FeGe, FeSi and Cr₃Si lay about 0.1 to 0.2 eV per atom above measured ones, but those of Pt's alloys with Cr or Fe (CrPt₃, FePt, FePt₃ and Fe₃Pt) lay about as far below.", "r²SCAN can give a metal moments that are too large, or that the real one lacks, and can choose the wrong order."], "caution": "Some of these results are doubtful; see the notes after them.", "values": {"formation_energy_eV_per_atom": -0.874, "energy_above_hull_meV_per_atom": 4, "cohesive_energy_eV_per_atom": 6.49, "band_gap_eV": 0.0, "states_at_fermi_level_per_eV_per_atom": 0.67, "unenhanced_sommerfeld_coefficient_mJ_per_K2_per_mol_of_atoms": 1.58, "density_g_per_cm3": 19.07, "volume_Å3_per_atom": 15.71, "magnetic_order": "ferromagnetic", "kind_of_order_is_decided_in_this_method": false, "net_moment_μB_per_formula_unit": 3.29, "formation_energy_with_spin_orbit_eV_per_atom": -0.851, "band_gap_with_spin_orbit_eV": 0.0, "states_at_fermi_level_with_spin_orbit_per_eV_per_atom": 0.67, "dimensions_of_bonding": 3, "is_polar": false, "nearest_neighbours_Å": {"Hf–Pt": 2.78, "Cr–Pt": 2.79, "Pt–Pt": 2.79}, "neighbours": {"Hf": "12 Pt (4 at 2.78, 4 at 2.81 and 4 at 2.86 Å) [cuboctahedron]", "Cr": "12 Pt (8 at 2.79 and 4 at 2.81 Å) [cuboctahedron]", "Pt1": "8 Pt at 2.79 Å and 4 Cr at 2.81 Å [cuboctahedron]", "Pt2": "8 Pt (4 at 2.81 and 4 at 2.82 Å) and 4 Hf at 2.86 Å [cuboctahedron]", "Pt3": "4 Hf at 2.81 Å and 8 Pt at 2.82 Å [cuboctahedron]", "Pt4": "2 Hf at 2.78 Å, 2 Cr at 2.79 Å and 8 Pt (2 at 2.79, 4 at 2.81 and 2 at 2.82 Å) [cuboctahedron]"}, "shortest_distances_of_other_pairs_Å": {"Hf–Cr": 3.91, "Hf–Hf": 3.98, "Cr–Cr": 3.98}, "lowest_mixture_of_other_formulas": [{"formula": "HfPt3", "space_group": "P6_3/mmc", "share_of_atoms": 0.667, "formation_energy_eV_per_atom": -1.15, "structure_is_from": "the Materials Project"}, {"formula": "CrPt3", "space_group": "Pm-3m", "share_of_atoms": 0.333, "formation_energy_eV_per_atom": -0.334, "structure_is_from": "the Materials Project"}], "energy_above_that_mixture_meV_per_atom": 4}, "structure": {"cell": {"a": 3.977, "c": 11.919}, "sites": [["Hf", "2g", 0, 0, 0.3281], ["Cr", "1a", 0, 0, 0], ["Pt", "1c", 0.5, 0.5, 0], ["Pt", "2e", 0, 0.5, 0.5], ["Pt", "2h", 0.5, 0.5, 0.3325], ["Pt", "4i", 0, 0.5, 0.1645]], "relaxed_in": "r²SCAN", "before_relaxation": {"source": "a calculated one from the Alexandria database", "space_group": "P4/mmm", "cell": {"a": 4, "c": 11.997}, "sites": [["Hf", "2g", 0, 0, 0.328], ["Cr", "1a", 0, 0, 0], ["Pt", "1c", 0.5, 0.5, 0], ["Pt", "2e", 0, 0.5, 0.5], ["Pt", "2h", 0.5, 0.5, 0.3322], ["Pt", "4i", 0, 0.5, 0.1641]]}}, "notes_on_the_results": {"notes": ["The relaxed crystal is itself among the listed phases, one from Alexandria.", "The magnetic order is undecided, since the lowest states are too close to rank with confidence."]}, "run_times": {"relaxation_and_ground_state": ["The learned potential PET-OMat, first guess at the structure, which DFT may not use (12 atoms): 8 s on 4 vCPUs (AMD EPYC).", "Our DFT code, r²SCAN single point, 3 runs (12 atoms, spin-polarised): from 13 s (50 k-points) to 28 s (324 k-points, light settings) on 4 vCPUs, summing to 63 s.", "Our DFT code, r²SCAN single point, 9 runs (spin-polarised): from 16 s (24 atoms, 128 k-points, light settings) to 83 s (48 atoms, 81 k-points, light settings) on 16 vCPUs, summing to 5.5 min.", "Our DFT code, r²SCAN relaxation, 2 runs (spin-polarised, 4 steps): 12 s (12 atoms, 196 k-points) and 1.9 min (24 atoms, 324 k-points) on 16 vCPUs (AMD EPYC).", "Our DFT code, r²SCAN single point with band energies (12 atoms, 648 k-points, bands at 126 k-points, spin-polarised): 39 s on 16 vCPUs (AMD EPYC).", "Our DFT code, r²SCAN single point with density of states (12 atoms, 150 k-points, 1,200-point k-mesh for the density of states, spin-polarised): 20 s on 16 vCPUs (AMD EPYC).", "Our DFT code, r²SCAN+SOC single point with density of states (12 atoms, 150 k-points, 1,200-point k-mesh for the density of states): 56 s on 16 vCPUs (AMD EPYC).", "Together these used 2.6 vCPU-hours."]}}